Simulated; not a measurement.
{"formula": "Na4USe5", "space_group": "I4/m", "property": "refractive index and optical absorption", "method": {"name": "r²SCAN+rVV10 by independent particles, moved to HSE06's gap, without excitons, local fields, phonons or spin–orbit coupling", "program": "dft", "known_error": "In our tests on 54 crystals with direct gaps over 1.2 eV, it missed the refractive index measured below the gap by 3% on average, while Abbe numbers were about a quarter too high, and absorption near the edge was often only half the measured."}, "notes": ["The onsets share the error of HSE06's gap. In our three tests on gaps that end in an empty f level, HSE06 without spin–orbit coupling lay 0 to 1.1 eV above the measured optical gap.", "Coordinates of k are in the reciprocal axes of the conventional cell.", "The remaining notes are on the crystal's structure and ground state.", "With spin–orbit coupling a gap in r²SCAN+rVV10 is usually too narrow, so it needn't be nearer the real one than the gap without."], "caution": "Some of these results are doubtful; see the notes after them.", "values": {"refractive_index_at_long_wavelengths": 2.62, "electronic_permittivity": 6.88, "refractive_index_at_589_nm": 2.79, "refractive_index_at_589_nm_by_polarisation": {"across c": 3.14, "along c": 2.4}, "birefringence_at_long_wavelengths": 0.069, "birefringence_at_589_nm": 0.739, "abbe_number": null, "onset_of_direct_absorption_at_1_per_μm_eV": 1.69, "onset_above_band_gap_eV": 0.11, "onset_of_direct_absorption_at_10_per_μm_eV": 1.83, "direct_absorption_at_589_nm_per_μm": 37, "efficiency_of_an_ideal_solar_cell_0.5_μm_thick_by_direct_absorption_percent": 27.0}, "structure": {"cell": {"a": 9.263, "c": 5.737}, "sites": [["Na", "8h", 0.197, 0.4037, 0], ["U", "2a", 0, 0, 0], ["Se", "2b", 0, 0, 0.5], ["Se", "8h", 0.0877, 0.7276, 0]], "relaxed_in": "r²SCAN+rVV10", "starting_structure": "a calculated one from the Open Quantum Materials Database"}, "ground_state": {"method": "r²SCAN+rVV10", "program": "dft", "energy_above_hull_meV_per_atom": 52, "magnetic_order": "none"}, "notes_on_the_results": {"notes": ["Every transition is moved up by 0.88 eV, which makes the least direct gap 1.63 eV, as in HSE06. The band gap in HSE06 is 1.58 eV, and without phonons nothing is absorbed between the two.", "The transition across r²SCAN+rVV10's least direct gap, at a point near k = (0.05, 0.72, 0), is forbidden or nearly so: its Kane energy 2|p|²/m is under 0.01 eV. No transition at that point up to 3.0 eV higher has a mean Kane energy of 1 eV.", "Up to 9 eV, the mean ε₂, smoothed by 0.1 eV, has peaks of 8.0 at 2.0 eV, 5.7 at 2.8 eV, 5.8 at 4.8 eV and 5.9 at 5.6 eV.", "Light of 589 nm lies above the direct gap, so the index there is the real part of a complex one, which we haven't tested and which can change fast with the wavelength. The mean index doesn't rise from 656 nm to 486, where it is 3.76 and 2.80, so it has no Abbe number.", "Sunlight (AM1.5G) offers 26.2 mA/cm² above the band gap of 1.58 eV, of which a film 500 nm thick on a mirror, with no reflection at its front, absorbs 23.0 by direct transitions. With only the radiative loss of a perfect absorber with that gap, a film's efficiency would be 27.0%. That is as uncertain as the absorption near the edge.", "The shift exceeds the gap that it corrects, so the strength of the absorption near the edge is uncertain. With an empty 5f shell, the real absorption can begin far under HSE06's gap. UO₃'s begins about 1 eV under it (Wei et al., Chem. Sci. 16, 6744, 2025), and uranyl salts absorb from 2.5 eV (Skrodzki et al., Sci. Rep. 8, 11629, 2018), though our HSE06 gives UO₂F₂ a gap of 5.0 eV. If p, d or f levels of uranium form a band edge, spin–orbit coupling mixes them, which can brighten a weak or forbidden transition, though not one that parity forbids. r²SCAN+rVV10 misplaces the f levels of uranium, so the transitions from or to them are unreliable.", "Spin–orbit coupling, which is left out, narrows the least direct gap by 0.40 eV, and may move the onsets by as much. A solar cell's efficiency could be far from this one.", "The remaining notes are on the crystal's structure and ground state.", "At its size, the gap in r²SCAN+rVV10 is typically 20 to 40% too narrow, by our tests, and can be under half the real one."]}, "run_times": {"this_property": ["HSE06 single point with band energies (10 atoms, 81 k-points, bands at 7 k-points): 2.3 min on 16 vCPUs (AMD EPYC).", "r²SCAN+rVV10 single point with independent-particle optics (10 atoms, 160 k-points, 80-point k-mesh for the optics, 123 bands, k·p interpolation between the k-points): 40 s on 4 vCPUs (AMD EPYC).", "r²SCAN+rVV10 single point with independent-particle optics (10 atoms, 160 k-points, 1 k-point for the optics, 28 empty bands): 41 s on 4 vCPUs (AMD EPYC).", "Together these used 42 vCPU-minutes."]}}